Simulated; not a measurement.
{"formula": "CsRb2Cl3", "space_group": "P-3m1", "property": "Bader charges", "method": {"name": "r²SCAN+rVV10, with Bader's analysis of the density", "program": "our DFT code", "known_error": "In our tests on over 100 crystals, our DFT code's and VASP's mean charges of an element differed by 0.01 e in the median, and by about 0.3 e at most, in perchlorates, where our DFT code's match a calculation with all the electrons."}, "notes": ["A Bader charge is not an oxidation state: in a salt it's usually smaller, and in an alloy it also counts how the atoms share the space.", "Our own script averages the atoms' charges, and gives any maximum of the density on a bond between two like atoms of a non-metal or metalloid to those atoms.", "The remaining notes are on the crystal's structure and ground state.", "The gap of a halide in r²SCAN+rVV10 is typically 25 to 35% too narrow, by our tests."], "structure": {"cell": {"a": 4.703, "c": 11.615}, "sites": [["Cs", "1a", 0, 0, 0], ["Rb", "2d", "1/3", "2/3", 0.3406], ["Cl", "1b", 0, 0, 0.5], ["Cl", "2d", "1/3", "2/3", 0.8186]], "relaxed_in": "r²SCAN+rVV10", "starting_structure": "a calculated one from the Open Quantum Materials Database"}, "values": {"mean_charges_e": {"Cs": 0.85, "Rb": 0.85, "Cl": -0.85}, "mean_basin_volumes_Å3": {"Cs": 39.3, "Rb": 29.1, "Cl": 39.8}}, "ground_state": {"method": "r²SCAN+rVV10", "program": "our DFT code", "energy_above_hull_meV_per_atom": 19, "magnetic_order": "none"}, "notes_on_the_results": {"notes": ["The basins leave out 3% of the cell, where the density is under 0.001 electrons per bohr³."]}, "run_times": {"this_property": ["Our DFT code, r²SCAN+rVV10 single point with Bader charges (6 atoms, 243 k-points): 13 s on 4 vCPUs (Intel Xeon)."]}}